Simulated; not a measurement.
{"reaction": "As(OiPr)3 + H2O → As(OH)(OiPr)2 + iPrOH", "what": "Exchange of OiPr in triisopropoxyarsine with H2O, in the gas", "ligands": {"OiPr": "isopropoxo", "OH": "hydroxo"}, "about": "Each species is calculated as one uncharged molecule in vacuum, in its lowest form found, whatever its form in a real solid, liquid or vapour. Molecules are chosen to fill series, and some have never been made.", "series": ["Exchange of OiPr in M(OiPr)3 with H2O, in the gas", "Exchange of X in AsX3 with H2O, in the gas"], "method": {"program": "The DFT code, in Gaussian basis sets, with all electrons and scalar relativity (X2C).", "structures": "Shapes, conformers and spins were searched with the learned potential OrbMol-v2. The lowest few of each spin were then relaxed in PBE0-D3(BJ), which also gave the harmonic vibrations. That used x2c-TZVPPall on C and H, and the energies' basis on other atoms.", "energies": "Single points on those structures, each with a search for lower electronic states, in x2c-TZVPPall (quadruple zeta from K on) with added diffuse functions, and with no counterpoise correction. Open shells are unrestricted, and so is a singlet where that lowers it. Each species has the spin that is lowest in ωB97M-V, which is the main method. ωB97M(2) is a double hybrid.", "CCSD(T)": "On restricted Hartree–Fock orbitals, in x2c-TZVPPall, plus MP2's change on going to x2c-QZVPPall with added diffuse functions. Hf to Hg instead have cc-pwCVTZ-PP and cc-pwCVQZ-PP, with core potentials. The valence is correlated, with any shells just under it, and the rest is frozen. It isn't extrapolated to a complete basis.", "thermal_terms": "An ideal gas at 1 bar, of rigid rotors with PBE0-D3(BJ)'s unscaled harmonic vibrations. The entropy of modes under about 100 cm⁻¹ is damped by Grimme's formula. Only one conformer counts, so entropies and free energies of floppy molecules are rough. All the methods share these terms, and the spin–orbit shift.", "charges_and_bond_orders": "Intrinsic charges and spin populations come from the DFT code's own form of intrinsic atomic orbitals, and bond orders are Wiberg–Mayer indices in similar orbitals.", "spin_orbit_coupling": "Only degenerate radicals' first-order lowering is counted, from their PBE0 orbitals, or for a free atom from the DFT code's built-in PBE atom."}, "check_against_measurements": "This reaction counts as unchecked, as the check had too few cases like it. On 30 measured exchange enthalpies (nearly all the mean, per ligand, of replacing all of a centre's halides, methyls or hydrides with HF or water), ωB97M-V is off by a mean of 5 kJ/mol (11%), and passes the marks that were set beforehand.", "check_of_the_search": "Of 139 random reactions that were searched again, with 2.5 times the effort and other random starts, 0 of 263 species and 2 of 32 saddles came out over 4 kJ/mol lower. The largest fall in a barrier was 41 kJ/mol (13%). The reaction enthalpies moved by a mean of 0.1 kJ/mol (0.04%). That leaves out 1 whose repeat hadn't ended.", "products_less_reactants": {"enthalpy_at_298_K_kJ_per_mol": {"ωB97M-V": 4.0, "PBE0-D3(BJ)": 3.3, "r²SCAN-D4": 3.2, "ωB97M(2)": 6.6, "CCSD(T)": 8.8}, "agreement": "The 5 values leave its sign open, as at least one is within 4 kJ/mol of zero. They span 6 kJ/mol, or 138% of ωB97M-V's.", "its_parts_kJ_per_mol": {"ωB97M-V electronic energy": 2.9, "spin–orbit shift": 0.0, "PBE0-D3(BJ) zero-point energy": 5.4, "heating to 298 K": -4.2}, "PBE0-D3(BJ)_entropy_at_298_K_J_per_mol_K": 36, "ωB97M-V_Gibbs_energy_at_1_bar_kJ_per_mol": {"298 K": -7, "500 K": -16, "700 K": -26}, "D3(BJ)_dispersion's_part_of_PBE0's_value_kJ_per_mol": 8.3}, "barrier": {"path": "One step, in the reactant's spin, in which one molecule of the co-reactant binds to the centre, and passes a hydrogen to the leaving ligand's donor atom. No other mechanism was searched, and one may be faster. Any complex of the two reactants isn't calculated here. Where a Lewis acid meets a base such as NH3 or H2O, the barrier from their complex can be higher by 100 kJ/mol or more.", "search": "It's the lowest found in 48 tries with the learned potential OrbMol-v2, refined in PBE0-D3(BJ). Only the potential's own saddle, which lies close by, was followed downhill to both sides.", "check_against_measurements": "This kind of step is unchecked, as the check had no such case. A check on 9 measured activation energies (of β-hydride elimination from alkyls of B, Al and Ga, and of the decay of SiH4, Si2H6 and GeH4) missed its marks, as only 5 gave a saddle in PBE0. With ωB97M-V added for such saddles, 9 of the same cases give one, and ωB97M-V is off by a mean of 10 kJ/mol (6.3%), and most on Si2H6, whose saddle lies under its products. Its changes between like molecules are 83% off, and too few are clear for a verdict.", "from_the_separate_reactants_to_the_saddle_without_tunnelling": {"enthalpy_at_298_K_kJ_per_mol": {"ωB97M-V": 95.0, "PBE0-D3(BJ)": 87.3, "r²SCAN-D4": 80.0, "ωB97M(2)": 99.8, "CCSD(T)": 103.1}, "agreement": "The 5 values agree on its sign. They span 23 kJ/mol, or 24% of ωB97M-V's.", "its_parts_kJ_per_mol": {"ωB97M-V electronic energy": 96.9, "spin–orbit shift": 0.0, "PBE0-D3(BJ) zero-point energy": 4.1, "heating to 298 K": -6.1}, "PBE0-D3(BJ)_entropy_at_298_K_J_per_mol_K": -166, "ωB97M-V_Gibbs_energy_at_1_bar_kJ_per_mol": {"298 K": 144, "500 K": 178, "700 K": 211}, "D3(BJ)_dispersion's_part_of_PBE0's_value_kJ_per_mol": -12.0}, "saddle_in_PBE0-D3(BJ)": {"imaginary_wavenumber_cm⁻¹": 322, "breaking": [{"bond": "O–H", "length_Å": 1.421, "order": 0.26}, {"bond": "As–O", "length_Å": 2.056, "order": 0.45}], "forming": [{"bond": "O–H", "length_Å": 1.058, "order": 0.57}, {"bond": "As–O", "length_Å": 2.058, "order": 0.47}], "moving_hydrogen's_intrinsic_charge_e": 0.38, "centre's_intrinsic_charge_e": 1.24, "atoms_Å": "As 0.000 0.000 0.000; C 2.835 2.438 0.128; C 1.456 2.642 0.718; C 1.449 3.628 1.864; O 0.921 1.395 1.196; H 2.808 1.710 -0.681; H 3.213 3.383 -0.266; H 3.535 2.088 0.891; H 0.763 2.968 -0.060; H 1.797 4.604 1.520; H 0.444 3.745 2.269; H 2.108 3.292 2.666; C -2.213 2.845 0.610; C -2.189 1.660 -0.338; C -3.091 1.872 -1.538; O -0.876 1.420 -0.805; H -3.229 3.045 0.957; H -1.842 3.739 0.103; H -1.585 2.655 1.481; H -2.551 0.775 0.213; H -3.068 1.002 -2.195; H -2.755 2.740 -2.109; H -4.124 2.043 -1.226; C -0.221 -0.802 -3.277; C 0.760 0.210 -2.724; C 2.054 0.239 -3.508; O 1.115 -0.125 -1.378; H -0.472 -0.567 -4.314; H -1.148 -0.799 -2.700; H 0.207 -1.806 -3.243; H 0.301 1.199 -2.732; H 2.743 0.974 -3.090; H 2.538 -0.739 -3.485; H 1.859 0.505 -4.548; O 1.608 -0.789 1.013; H 1.597 0.593 1.343; H 2.269 -1.015 0.353"}}, "rates": {"method": "Transition-state theory for this one path, with no tunnelling or recrossing, for a free precursor molecule in 100 Pa of the co-reactant. It's capped where the step or its reverse would outrun the collisions of hard spheres 5 Å across. Where the two bind by over about 90 kJ/mol, most of the precursor can be held as their complex, and reacts more slowly than this. It's the forward rate alone, in the high-pressure limit, so a small molecule at a reactor's pressure can be far slower, and a surface far faster. The rates aren't checked against measurements, and an error of 10 kJ/mol changes one 8-fold at 300 °C. The methods share their entropies, whose error can be tenfold too, and isn't in the spread.", "200 °C": {"log10_of_the_rate_per_s": {"ωB97M-V": -9.1, "PBE0-D3(BJ)": -8.3, "r²SCAN-D4": -7.5, "ωB97M(2)": -9.7, "CCSD(T)": -10.0}, "spread_across_methods_in_powers_of_ten": 2.5, "in_ωB97M-V": {"set_by": "the saddle", "ΔH_kJ_per_mol": 95, "log10_of_the_prefactor_of_exp(−ΔH/RT)_per_s": 1.3}}, "300 °C": {"log10_of_the_rate_per_s": {"ωB97M-V": -7.2, "PBE0-D3(BJ)": -6.5, "r²SCAN-D4": -5.9, "ωB97M(2)": -7.7, "CCSD(T)": -8.0}, "spread_across_methods_in_powers_of_ten": 2.1, "in_ωB97M-V": {"set_by": "the saddle", "ΔH_kJ_per_mol": 95, "log10_of_the_prefactor_of_exp(−ΔH/RT)_per_s": 1.4}}, "400 °C": {"log10_of_the_rate_per_s": {"ωB97M-V": -5.9, "PBE0-D3(BJ)": -5.3, "r²SCAN-D4": -4.7, "ωB97M(2)": -6.3, "CCSD(T)": -6.5}, "spread_across_methods_in_powers_of_ten": 1.8, "in_ωB97M-V": {"set_by": "the saddle", "ΔH_kJ_per_mol": 95, "log10_of_the_prefactor_of_exp(−ΔH/RT)_per_s": 1.5}}}, "species": [{"species": "As(OiPr)3", "name": "triisopropoxyarsine", "formula": "C9H21AsO3", "spin": "singlet", "starts_relaxed": {"by the learned potential": 48, "by DFT, until clearly higher": 2}, "in_PBE0-D3(BJ)": {"bonds_to_the_centre": [{"ligand": "OiPr", "count": 1, "distances_Å": {"As–O": 1.754}, "bond_order": 0.86, "relaxed_force_constant_N_per_m": 370, "ligand's_intrinsic_charge_e": -0.39}, {"ligand": "OiPr", "count": 1, "distances_Å": {"As–O": 1.791}, "bond_order": 0.78, "relaxed_force_constant_N_per_m": 321, "ligand's_intrinsic_charge_e": -0.43}, {"ligand": "OiPr", "count": 1, "distances_Å": {"As–O": 1.773}, "bond_order": 0.8, "relaxed_force_constant_N_per_m": 356, "ligand's_intrinsic_charge_e": -0.41}], "angles_degrees": {"O–As–O": [94, 96, 102]}, "centre's_charge_e": {"intrinsic": 1.23, "Bader": 1.8}, "dipole_moment_D": 1.7, "highest_filled_level_eV": -7.35, "orbital_gap_eV": 7.13, "zero_point_energy_kJ_per_mol": 775.7, "entropy_at_298_K_J_per_mol_K": 565, "strongest_harmonic_infrared_bands_[cm⁻¹,km/mol]": [[867, 108], [982, 213], [992, 189], [1142, 221], [3132, 191]], "atoms_Å": "As 0.000 0.000 0.000; C 2.888 2.116 0.826; C 1.385 2.221 0.966; C 0.968 3.129 2.101; O 0.849 0.915 1.232; H 3.145 1.453 0.001; H 3.322 3.099 0.634; H 3.325 1.720 1.745; H 0.959 2.594 0.029; H 1.367 4.134 1.950; H -0.118 3.195 2.166; H 1.348 2.746 3.050; C -2.738 1.943 1.084; C -2.525 1.090 -0.150; C -3.427 1.493 -1.295; O -1.179 1.205 -0.604; H -3.772 1.875 1.429; H -2.517 2.988 0.857; H -2.083 1.624 1.897; H -2.734 0.040 0.109; H -3.252 0.858 -2.165; H -3.226 2.528 -1.581; H -4.477 1.412 -1.009; C 1.858 -0.977 -3.200; C 0.780 -0.086 -2.623; C 0.553 1.166 -3.444; O 1.169 0.288 -1.301; H 1.604 -1.284 -4.216; H 1.988 -1.872 -2.589; H 2.809 -0.441 -3.228; H -0.163 -0.652 -2.584; H -0.226 1.777 -2.991; H 1.474 1.752 -3.488; H 0.258 0.911 -4.464"}}, {"species": "H2O", "name": "water", "formula": "H2O", "smiles": "O", "spin": "singlet"}, {"species": "As(OH)(OiPr)2", "name": "hydroxydiisopropoxyarsine", "formula": "C6H15AsO3", "spin": "singlet", "starts_relaxed": {"by the learned potential": 56, "by DFT, until clearly higher": 3}, "in_PBE0-D3(BJ)": {"bonds_to_the_centre": [{"ligand": "OH", "count": 1, "distances_Å": {"As–O": 1.771}, "bond_order": 0.84, "relaxed_force_constant_N_per_m": 361, "ligand's_intrinsic_charge_e": -0.42}, {"ligand": "OiPr", "count": 1, "distances_Å": {"As–O": 1.791}, "bond_order": 0.78, "relaxed_force_constant_N_per_m": 328, "ligand's_intrinsic_charge_e": -0.42}, {"ligand": "OiPr", "count": 1, "distances_Å": {"As–O": 1.769}, "bond_order": 0.83, "relaxed_force_constant_N_per_m": 340, "ligand's_intrinsic_charge_e": -0.41}], "angles_degrees": {"O–As–O": [91, 99, 103]}, "centre's_charge_e": {"intrinsic": 1.25, "Bader": 1.81}, "dipole_moment_D": 2.24, "highest_filled_level_eV": -7.66, "orbital_gap_eV": 7.43, "zero_point_energy_kJ_per_mol": 553.9, "entropy_at_298_K_J_per_mol_K": 486, "strongest_harmonic_infrared_bands_[cm⁻¹,km/mol]": [[659, 100], [965, 176], [990, 132], [1142, 85], [3134, 91]], "atoms_Å": "As 0.000 0.000 0.000; O 0.598 0.800 -1.462; H 0.105 1.617 -1.593; C -3.001 2.288 1.296; C -1.840 1.356 1.563; C -1.102 1.702 2.840; O -0.958 1.447 0.443; H -3.720 2.252 2.116; H -3.513 2.011 0.373; H -2.642 3.314 1.195; H -2.225 0.330 1.635; H -0.705 2.718 2.780; H -1.770 1.640 3.701; H -0.267 1.019 3.009; C -1.896 -1.120 -2.944; C -2.249 -0.563 -1.582; C -3.624 -0.990 -1.117; O -1.298 -1.029 -0.622; H -2.612 -0.780 -3.695; H -0.898 -0.796 -3.241; H -1.913 -2.212 -2.919; H -2.216 0.533 -1.618; H -3.674 -2.078 -1.042; H -4.388 -0.656 -1.822; H -3.852 -0.569 -0.137"}}, {"species": "iPrOH", "name": "isopropanol", "formula": "C3H8O", "smiles": "CC(C)O", "spin": "singlet"}], "run_times": ["search over shapes, conformers and spins, with the learned potential OrbMol-v2, 4 runs (3 to 34 atoms): 13 to 539 s each on 4 vCPUs (AMD EPYC).", "PBE0-D3(BJ) relaxations and vibrations, in the DFT code (34 atoms): 447 s on 16 vCPUs (AMD EPYC).", "single points in four functionals, with PBE0's charges and bond orders, in the DFT code, 2 runs (34 to 37 atoms): 218 to 254 s each on 16 vCPUs (AMD EPYC).", "PBE0-D3(BJ) relaxations and vibrations, in the DFT code, 2 runs (3 to 12 atoms): 7 to 21 s each on 4 vCPUs (AMD EPYC).", "single points in four functionals, with PBE0's charges and bond orders, in the DFT code, 2 runs (3 to 12 atoms): 13 to 40 s each on 4 vCPUs (AMD EPYC).", "PBE0-D3(BJ) relaxations and vibrations, in the DFT code (25 atoms): 460 s on 8 vCPUs (AMD EPYC).", "single points in four functionals, with PBE0's charges and bond orders, in the DFT code (25 atoms): 192 s on 8 vCPUs (AMD EPYC).", "CCSD(T) in a triple-zeta basis, and MP2 in a quadruple-zeta one, in the DFT code, 3 runs (25 to 37 atoms): 31 to 84 s each on one H200.", "CCSD(T) in a triple-zeta basis, and MP2 in a quadruple-zeta one, in the DFT code (3 atoms): 3 s on 4 vCPUs (AMD EPYC).", "CCSD(T) in a triple-zeta basis, and MP2 in a quadruple-zeta one, in the DFT code (12 atoms): 17 s on 8 vCPUs (AMD EPYC).", "search for the saddle point, with the learned potential OrbMol-v2 (37 atoms): 2,031 s on 4 vCPUs (AMD EPYC).", "PBE0-D3(BJ) saddle search and vibrations, in the DFT code (37 atoms): 256 s on 16 vCPUs (AMD EPYC)."]}